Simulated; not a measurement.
{"reaction": "Ir(hfac)(cod) → Ir(hfac) + cod", "what": "Loss of cod from (1,5-cyclooctadiene)(hexafluoroacetylacetonato)iridium as a neutral molecule, in the gas", "ligands": {"hfac": "hexafluoroacetylacetonato", "cod": "1,5-cyclooctadiene"}, "about": "Each species is calculated as one uncharged molecule in vacuum, in its lowest form found, whatever its form in a real solid, liquid or vapour. Molecules are chosen to fill series, and some have never been made.", "series": ["Loss of cod from Ir(cod)Z as a neutral molecule, in the gas"], "method": {"program": "The DFT code, in Gaussian basis sets, with all electrons and scalar relativity (X2C).", "structures": "Shapes, conformers and spins were searched with the learned potential OrbMol-v2. The lowest few of each spin were then relaxed in PBE0-D3(BJ), which also gave the harmonic vibrations. That used x2c-TZVPPall on C and H, and the energies' basis on other atoms.", "energies": "Single points on those structures, each with a search for lower electronic states, in x2c-TZVPPall (quadruple zeta from K on) with added diffuse functions, and with no counterpoise correction. Open shells are unrestricted, and so is a singlet where that lowers it. Each species has the spin that is lowest in ωB97M-V, which is the main method. ωB97M(2) is a double hybrid. Its second-order term can fail badly for a partly filled d shell, above all in the first row.", "thermal_terms": "An ideal gas at 1 bar, of rigid rotors with PBE0-D3(BJ)'s unscaled harmonic vibrations. The entropy of modes under about 100 cm⁻¹ is damped by Grimme's formula. Only one conformer counts, so entropies and free energies of floppy molecules are rough. All the methods share these terms, and the spin–orbit shift.", "charges_and_bond_orders": "Intrinsic charges and spin populations come from the DFT code's own form of intrinsic atomic orbitals, and bond orders are Wiberg–Mayer indices in similar orbitals.", "spin_orbit_coupling": "Its shift is that of self-consistent two-component PBE0, in a triple-zeta basis with spin–orbit core potentials on heavy atoms. A light degenerate radical has its first-order lowering instead, and a free F, Cl or Br atom has its hydride's shift plus that lowering (an atom's from the DFT code's built-in PBE atom)."}, "check_against_measurements": "This reaction counts as unchecked, as the check had too few cases like it. On 25 measured binding enthalpies of neutral ligands (mostly CO on transition metals, and amines and ethers on group 13), ωB97M-V is off by a mean of 13 kJ/mol (12%), and misses the marks that were set beforehand.", "check_of_the_search": "Of 139 random reactions that were searched again, with 2.5 times the effort and other random starts, 0 of 263 species and 2 of 32 saddles came out over 4 kJ/mol lower. The largest fall in a barrier was 41 kJ/mol (13%). The reaction enthalpies moved by a mean of 0.1 kJ/mol (0.04%). That leaves out 1 whose repeat hadn't ended.", "products_less_reactants": {"enthalpy_at_298_K_kJ_per_mol": {"ωB97M-V": 483.8, "PBE0-D3(BJ)": 494.7, "r²SCAN-D4": 496.5, "ωB97M(2)": 517.4}, "agreement": "The 4 values agree on its sign. They span 34 kJ/mol, or 7% of ωB97M-V's.", "its_parts_kJ_per_mol": {"ωB97M-V electronic energy": 502.0, "spin–orbit shift": -11.5, "PBE0-D3(BJ) zero-point energy": -8.4, "heating to 298 K": 1.7}, "PBE0-D3(BJ)_entropy_at_298_K_J_per_mol_K": 214, "ωB97M-V_Gibbs_energy_at_1_bar_kJ_per_mol": {"298 K": 420, "500 K": 375, "700 K": 330}, "D3(BJ)_dispersion's_part_of_PBE0's_value_kJ_per_mol": 24.4}, "the_broken_bond_in_PBE0-D3(BJ)": {"ligand": "cod", "binds": "by 4 of its 4 possible donor atoms", "distances_Å": {"Ir–C": [2.086, 2.086, 2.098, 2.098]}, "sum_of_those_bonds'_orders": 2.35, "ligand's_intrinsic_charge_e": -0.15, "ligand's_Bader_charge_e": -0.06, "electronic_energy_to_part_the_unrelaxed_fragments_kJ_per_mol": 680, "their_relaxation_afterwards_kJ_per_mol": {"the rest": -49, "the ligand": -116}}, "ceilings_on_the_rate": {"method": "A rough ceiling, as no path was searched: the equilibrium constant, times the rate at which the two products would rejoin if every collision of hard spheres 5 Å across did so, and at most kT/h. A barrier to rejoining, a change of spin or the need to line up makes the real rate lower, perhaps by powers of ten. It's the forward rate alone, in the high-pressure limit, so a small molecule at a reactor's pressure can be far slower, and a surface far faster. The rates aren't checked against measurements, and an error of 10 kJ/mol changes one 8-fold at 300 °C. The methods share their entropies, whose error can be tenfold too, and isn't in the spread.", "200 °C": {"log10_of_the_rate_per_s": {"ωB97M-V": -32.4, "PBE0-D3(BJ)": -33.6, "r²SCAN-D4": -33.8, "ωB97M(2)": -36.1}, "spread_across_methods_in_powers_of_ten": 3.7, "in_ωB97M-V": {"set_by": "the products' parting", "ΔH_kJ_per_mol": 482, "log10_of_the_prefactor_of_exp(−ΔH/RT)_per_s": 20.8}}, "300 °C": {"log10_of_the_rate_per_s": {"ωB97M-V": -23.1, "PBE0-D3(BJ)": -24.1, "r²SCAN-D4": -24.2, "ωB97M(2)": -26.1}, "spread_across_methods_in_powers_of_ten": 3.1, "in_ωB97M-V": {"set_by": "the products' parting", "ΔH_kJ_per_mol": 481, "log10_of_the_prefactor_of_exp(−ΔH/RT)_per_s": 20.7}}, "400 °C": {"log10_of_the_rate_per_s": {"ωB97M-V": -16.5, "PBE0-D3(BJ)": -17.4, "r²SCAN-D4": -17.5, "ωB97M(2)": -19.1}, "spread_across_methods_in_powers_of_ten": 2.6, "in_ωB97M-V": {"set_by": "the products' parting", "ΔH_kJ_per_mol": 479, "log10_of_the_prefactor_of_exp(−ΔH/RT)_per_s": 20.7}}}, "species": [{"species": "Ir(hfac)(cod)", "name": "(1,5-cyclooctadiene)(hexafluoroacetylacetonato)iridium", "formula": "C13H13F6IrO2", "spin": "singlet", "spins_tried": ["singlet", "triplet"], "starts_relaxed": {"by the learned potential": 54, "by DFT, until clearly higher": 4}, "in_PBE0-D3(BJ)": {"bonds_to_the_centre": [{"ligand": "hfac", "count": 1, "binds": "by 2 of its 2 possible donor atoms", "distances_Å": {"Ir–O": [2.05, 2.051]}, "sum_of_those_bonds'_orders": 0.7, "ligand's_intrinsic_charge_e": -0.55}, {"ligand": "cod", "count": 1, "binds": "by 4 of its 4 possible donor atoms", "distances_Å": {"Ir–C": [2.086, 2.086, 2.098, 2.098]}, "sum_of_those_bonds'_orders": 2.35, "ligand's_intrinsic_charge_e": -0.15}], "angles_degrees": {"O–Ir–O": [90], "O–Ir–cod": [135]}, "centre's_charge_e": {"intrinsic": 0.71, "Bader": 0.75}, "dipole_moment_D": 2.4, "highest_filled_level_eV": -6.27, "orbital_gap_eV": 3.55, "zero_point_energy_kJ_per_mol": 661.4, "entropy_at_298_K_J_per_mol_K": 609, "strongest_harmonic_infrared_bands_[cm⁻¹,km/mol]": [[1199, 464], [1225, 162], [1239, 503], [1284, 415], [1671, 324]], "atoms_Å": "Ir 0.000 0.000 0.000; F -2.210 -3.753 1.763; C -1.427 -4.015 0.717; F -0.294 -4.550 1.172; F -2.040 -4.932 -0.033; C -1.128 -2.723 -0.055; O -0.554 -1.862 0.657; C -1.502 -2.641 -1.391; C -1.282 -1.517 -2.178; C -1.733 -1.544 -3.645; F -2.617 -0.573 -3.871; F -0.688 -1.348 -4.449; F -2.301 -2.701 -3.987; O -0.745 -0.426 -1.862; H -1.987 -3.492 -1.839; C 2.534 1.560 -0.167; C 2.434 1.245 1.327; C 1.315 0.261 1.613; C 0.009 0.652 1.982; C -0.471 2.076 2.085; C -0.075 2.912 0.865; C 0.003 2.062 -0.388; C 1.198 1.475 -0.860; H 2.992 2.543 -0.331; H 3.195 0.832 -0.644; H 3.379 0.826 1.677; H 2.277 2.156 1.907; H 1.636 -0.722 1.947; H -0.561 -0.060 2.576; H -0.108 2.539 3.012; H -1.560 2.049 2.163; H 0.882 3.410 1.029; H -0.806 3.708 0.715; H -0.761 2.265 -1.135; H 1.256 1.286 -1.930"}}, {"species": "Ir(hfac)", "name": "(hexafluoroacetylacetonato)iridium", "formula": "C5HF6IrO2", "spin": "singlet", "spins_tried": ["singlet", "triplet", "quintet"], "starts_relaxed": {"by the learned potential": 38, "by DFT, until clearly higher": 6}, "in_PBE0-D3(BJ)": {"bonds_to_the_centre": [{"ligand": "hfac", "count": 1, "binds": "by 2 of its 2 possible donor atoms", "distances_Å": {"Ir–O": [1.879, 1.879]}, "sum_of_those_bonds'_orders": 1.52, "ligand's_intrinsic_charge_e": -0.43}], "angles_degrees": {"O–Ir–O": [103]}, "centre's_charge_e": {"intrinsic": 0.43, "Bader": 0.65}, "dipole_moment_D": 1.39, "highest_filled_level_eV": -6.52, "orbital_gap_eV": 3.63, "zero_point_energy_kJ_per_mol": 178.3, "entropy_at_298_K_J_per_mol_K": 474, "strongest_harmonic_infrared_bands_[cm⁻¹,km/mol]": [[1195, 510], [1225, 235], [1236, 353], [1285, 462], [1373, 202]], "atoms_Å": "Ir 0.000 0.000 0.000; F -3.525 3.586 -0.830; C -2.225 3.324 -0.960; F -1.548 4.262 -0.295; F -1.910 3.435 -2.251; C -1.873 1.938 -0.441; O -0.630 1.670 -0.587; C -2.851 1.125 0.117; C -2.654 -0.151 0.627; C -3.819 -0.938 1.209; F -4.006 -2.070 0.529; F -4.955 -0.243 1.171; F -3.579 -1.263 2.480; O -1.556 -0.807 0.678; H -3.854 1.520 0.155"}}, {"species": "cod", "name": "1,5-cyclooctadiene", "formula": "C8H12", "smiles": "C1=C\\CC/C=C\\CC/1", "spin": "singlet"}], "run_times": ["search over shapes, conformers and spins, with the learned potential OrbMol-v2, 3 runs (15 to 35 atoms): 30 to 466 s each on 4 vCPUs (AMD EPYC).", "PBE0-D3(BJ) relaxations and vibrations, in the DFT code (35 atoms): 2,834 s on 16 vCPUs (AMD EPYC).", "single points in four functionals, with PBE0's charges and bond orders, in the DFT code (35 atoms): 496 s on 16 vCPUs (AMD EPYC).", "PBE0-D3(BJ) relaxations and vibrations, in the DFT code, 2 runs (15 to 20 atoms): 44 to 1,830 s each on 8 vCPUs (AMD EPYC).", "single points in four functionals, with PBE0's charges and bond orders, in the DFT code, 2 runs (15 to 20 atoms): 51 to 1,090 s each on 8 vCPUs (AMD EPYC).", "PBE0 single points without and with spin–orbit coupling, in the DFT code (35 atoms): 36 s on 16 vCPUs (AMD EPYC).", "PBE0 single points without and with spin–orbit coupling, in the DFT code, 2 runs (15 to 20 atoms): 7 to 63 s each on 8 vCPUs (AMD EPYC).", "PBE0-D3(BJ) single points of the two unrelaxed fragments, in the DFT code (15 atoms): 114 s on 16 vCPUs (AMD EPYC)."]}